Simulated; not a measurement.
{"formula": "Bi2OS2", "space_group": "C2/m", "property": "refractive index and optical absorption", "method": {"name": "r²SCAN with spin–orbit coupling, by independent particles, with the shift that would give HSE06's gap without the coupling, and without excitons, local fields or phonons", "program": "dft", "known_error": "In our tests it missed 15 measured gaps of compounds of Tl, Pb or Bi by 0.4 eV on average, mostly too low, and eight refractive indices were 4% too high."}, "notes": ["Each transition is smeared by 0.1 eV, which limits how well an onset is placed.", "Local fields would lower the index and the absorption most for light polarised perpendicular to its layers. In our tests on four layered semiconductors, that index less the one within the layers was 0.2 to 0.6 too high, so a large birefringence may be half the real one, and a small one many times too small or of the wrong sign.", "The remaining notes are on the crystal's structure and ground state.", "Without spin–orbit coupling, the gap in r²SCAN+rVV10 of a compound of Pb, Bi or Po can be far wider than the real one, as it is in PbTe and Bi₂Te₃.", "With spin–orbit coupling a gap in r²SCAN+rVV10 is usually too narrow, so it needn't be nearer the real one than the gap without."], "caution": "Some of these results are doubtful; see the notes after them.", "values": {"refractive_index_at_long_wavelengths": 3.05, "electronic_permittivity": 9.29, "refractive_index_at_589_nm": 3.54, "refractive_index_at_589_nm_by_polarisation": {"at 19° from a": 3.35, "at 32° from c": 3.46, "along b": 3.8}, "birefringence_at_long_wavelengths": 0.238, "birefringence_at_589_nm": 0.448, "abbe_number": null, "onset_of_direct_absorption_at_1_per_μm_eV": 1.73, "onset_above_band_gap_eV": 0.13, "onset_of_direct_absorption_at_10_per_μm_eV": 2.41, "direct_absorption_at_589_nm_per_μm": 5.3, "efficiency_of_an_ideal_solar_cell_0.5_μm_thick_by_direct_absorption_percent": 26.7}, "structure": {"cell": {"a": 10.986, "b": 4.108, "c": 10.546, "beta": 102.08}, "sites": [["Bi", "4i", 0.1119, 0, 0.3828], ["Bi", "4i", 0.198, 0, 0.863], ["O", "4i", 0.2421, 0, 0.0705], ["S", "4i", 0.3476, 0, 0.4097], ["S", "4i", 0.4173, 0, 0.7959]], "relaxed_in": "r²SCAN+rVV10", "starting_structure": "a calculated one from the Alexandria database"}, "ground_state": {"method": "r²SCAN+rVV10", "program": "dft", "energy_above_hull_meV_per_atom": 56, "magnetic_order": "none"}, "notes_on_the_results": {"notes": ["Every transition is moved up by 0.37 eV, which without the coupling would make the least direct gap 2.15 eV, as in HSE06. The coupling narrows r²SCAN's least direct gap by 0.53 eV, to 1.25 eV, which the shift makes 1.61 eV. It narrows r²SCAN's band gap by 0.43 eV, and the same change turns the 2.03 eV in HSE06 into 1.60 eV.", "Some polarisation reaches 1 per μm at 1.65 eV, and at 1.77 eV all of them do, a spread of 0.13 eV. The first polarisation lies at 15° from a and the last along b, 90° apart.", "Up to 9 eV, the mean ε₂, smoothed, has a peak of 14 at 3.5 eV.", "Light of 589 nm lies above the direct gap, so the index there is the real part of a complex one, which we haven't tested and which can change fast with the wavelength. The mean index rises by 0.2330 from 656 to 486 nm, for an Abbe number of 10.9, which doesn't count, since the crystal absorbs at or near those wavelengths.", "Sunlight (AM1.5G) offers 25.5 mA/cm² above the band gap of 1.60 eV, of which a film 500 nm thick on a mirror, with no reflection at its front, absorbs 22.4. With only the radiative loss of a perfect absorber with that gap, a film's efficiency would be 26.7%.", "Without the coupling, by the same functional and shift, absorption would reach 1 per μm at 2.19 eV, which is 0.16 eV above its band gap of 2.03 eV; the spread between polarisations would be 0.18 eV; the index at 589 nm would be 3.35; a film's efficiency would be 16.7%.", "The remaining notes are on the crystal's structure and ground state.", "The crystal lies 56 meV per atom above another structure of this formula, one from the Materials Project in space group P4/nmm."]}, "run_times": {"this_property": ["r²SCAN single point, 2 runs (10 atoms): 9 s (48 k-points) and 17 s (180 k-points) on 4 vCPUs (AMD EPYC).", "r²SCAN single point with band energies (10 atoms, 48 k-points, bands at 99 k-points): 9 s on 16 vCPUs (AMD EPYC).", "r²SCAN single point with band energies, 2 runs (10 atoms, 48 k-points): 11 s (bands at 30 k-points) and 16 s (bands at 72 k-points) on 4 vCPUs (AMD EPYC).", "HSE06 single point with band energies (10 atoms, 60 k-points, bands at 6 k-points): 22 s on 16 vCPUs (AMD EPYC).", "r²SCAN+SOC single point with band energies (10 atoms, 48 k-points, with a search for the band edges over many further k-points): 21 s on 16 vCPUs (AMD EPYC).", "r²SCAN+SOC single point with independent-particle optics (10 atoms, 80 k-points, 2,160-point k-mesh for the optics, 88 empty bands): 12 min on 32 vCPUs (AMD EPYC).", "r²SCAN single point with independent-particle optics (10 atoms, 80 k-points, 2,160-point k-mesh for the optics, 44 empty bands): 1.8 min on 16 vCPUs (AMD EPYC).", "r²SCAN single point with independent-particle optics (10 atoms, 80 k-points, 44 empty bands): 4.5 min on 4 vCPUs (AMD EPYC).", "Together these used 7.6 vCPU-hours."]}}